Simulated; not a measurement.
{"formula": "Sc6Ru5Si", "space_group": "Cmmm", "property": "surface energy and work function", "of": {"face": "(0 0 1)", "termination": "half a plane of Ru2Si, with 3 Sc at 1.66 Å beneath it as cut"}, "method": {"name": "r²SCAN on a slab", "program": "dft", "known_error": "In our r²SCAN tests, work functions were 0.2 eV too low on average and up to 0.7 (37 faces of 16 crystals), and five elements' mean surface energies within 21% of measurement; compounds' are untested."}, "notes": ["The surface stress is rough: in our test on one face of a metal, it went from 0.8 to 1.9 N/m with the mesh and the thickness.", "The cut leaves half of one plane on each side, and a face that ends in a whole plane can have very different values.", "The slab is bare and stoichiometric. A learned potential (PET-OMat) chose its cut and starting positions, from which r²SCAN relaxed it. A reconstruction may have been missed, and no other thickness was tried."], "caution": "Some of these results are doubtful; see the notes after them.", "values": {"surface_energy_J_per_m2": 1.84, "work_function_eV": 4.19, "tensile_surface_stress_averaged_over_directions_N_per_m": 0.8, "outer_atoms_move_out_from_slab_middle_A": {"Ru": {"least": -0.16, "greatest": 0.03}, "Si": 0.74}}, "structure": {"cell": {"a": 4.504, "b": 13.566, "c": 6.463}, "sites": [["Sc", "4k", 0, 0, 0.2397], ["Sc", "8n", 0, 0.3298, 0.246], ["Ru", "2b", 0.5, 0, 0], ["Ru", "4i", 0, 0.1661, 0], ["Ru", "4j", 0, 0.1631, 0.5], ["Si", "2c", 0.5, 0, 0.5]], "relaxed_in": "r²SCAN", "starting_structure": "a calculated one from the Alexandria database", "slab": {"atoms": 48, "thickness_A": 12.9, "surface_cell": {"a": 4.5, "b": 13.57, "gamma": 90.0}}}, "ground_state": {"method": "r²SCAN", "program": "dft", "energy_above_hull_meV_per_atom": 32, "magnetic_order": "none"}, "notes_on_the_results": {"notes": ["Relaxing forms new Ru–Si bonds of 2.39 Å in place of severed ones.", "It moves Si atoms by up to 2.0 Å, so the values are of a face that has rearranged, and may no longer end as it was cut.", "The cut breaks 26.2 Sc–Ru (2.78 to 2.79 Å), 13.1 Sc–Si (2.81 to 2.83 Å), 9.8 Ru–Si (3.16 to 3.23 Å), 9.8 Sc–Sc (3.28 to 3.37 Å) and 6.5 Ru–Ru (3.23 Å) bonds per nm², for the two new faces together.", "Another cut of this face gives 2.07 J/m², as the mean of its two sides."]}, "run_times": {"this_property": ["The learned potential PET-OMat, first guess at the structure, which DFT may not use (12 atoms): 12 s on 4 vCPUs (Intel Xeon).", "The learned potential PET-OMat, screening and relaxations of candidate slabs, 3 runs (at most 112 atoms): from 32 s (1 face) to 6.7 min (14 faces) on 16 vCPUs (AMD EPYC), summing to 7.8 min.", "r²SCAN relaxation in a fixed cell, 4 runs (cell with vacuum): from 49 s (24 atoms, 48 k-points, 4 steps) to 2.5 min (48 atoms, 24 k-points, 5 steps) on 16 vCPUs (Intel Xeon), summing to 6.5 min.", "r²SCAN single point, 8 runs: from 28 s (12 atoms, 1,584 k-points) to 2.2 min (60 atoms, 36 k-points, cell with vacuum) on 16 vCPUs (Intel Xeon), summing to 9.3 min.", "Together these used 6.3 vCPU-hours.", "These runs were for 4 cuts of its faces together."]}}